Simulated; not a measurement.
{"formula": "C3H10N10O2", "space_group": "P-1", "property": "effective masses", "method": {"name": "r²SCAN+rVV10 without spin–orbit coupling or phonons, as the bare bands' conductivity masses, averaged over each edge's carriers at 300 K", "program": "The DFT code and BoltzTraP2 26.3.1"}, "notes": ["A carrier's mass is the harmonic mean over directions.", "The distance to the next band is the least at one k-point, among the states within 0.1 eV of the edge.", "A density-of-states mass gives the effective density of states at 300 K, and can lie under the conductivity mass where a band isn't parabolic.", "Values are capped at 50 mₑ. A heavier mass is only rough, and the interpolation's noise can make it far too light.", "Coordinates of k are in the reciprocal axes of the conventional cell.", "The remaining notes are on the crystal's structure and ground state.", "In a crystal of molecules, the gap in r²SCAN+rVV10 was typically 35 to 45% narrower than by G₀W₀ in our tests."], "caution": "Some of these results are doubtful; see the notes after them.", "values": {"electron_mass_mₑ": 22, "electron_masses_by_direction_mₑ": {"at 3° from the normal to the ac plane": 12, "at 3° from a": 26, "at 2° from the normal to the ab plane": "over 50"}, "electron_density_of_states_mass_mₑ": 10, "effective_density_of_conduction_states_at_300_K_per_cm3": 8.2e+20, "conduction_bottom_at": "zone-boundary point k = (0.5, 0, −0.5)", "distance_to_the_next_conduction_band_eV": 0.03, "hole_mass_mₑ": 12, "hole_masses_by_direction_mₑ": {"at 8° from a": 5.4, "at 8° from the normal to the ac plane": 17, "normal to the ab plane": "over 50"}, "hole_density_of_states_mass_mₑ": 8.1, "effective_density_of_valence_states_at_300_K_per_cm3": 5.8e+20, "valence_top_at": "zone-boundary point k = (0.5, 0, 0)", "distance_to_the_next_valence_band_eV": 0.0}, "structure": {"cell": {"a": 3.606, "b": 8.427, "c": 14.058, "alpha": 91.41, "beta": 93.23, "gamma": 96.71}, "sites": [["C", "2i", 0.037, 0.2544, 0.1816], ["C", "2i", 0.3858, 0.3601, 0.6448], ["C", "2i", 0.4077, 0.78, 0.0449], ["H", "2i", 0.1511, 0.2162, 0.4478], ["H", "2i", 0.2305, 0.8035, 0.4932], ["H", "2i", 0.1834, 0.5306, 0.5633], ["H", "2i", 0.1996, 0.8184, 0.0908], ["H", "2i", 0.2659, 0.5779, 0.238], ["H", "2i", 0.2753, 0.1234, 0.609], ["H", "2i", 0.3469, 0.7817, 0.2665], ["H", "2i", 0.3736, 0.1206, 0.9608], ["H", "2i", 0.4725, 0.6021, 0.6634], ["H", "2i", 0.5209, 0.6749, 0.0723], ["O", "2i", 0.1162, 0.9604, 0.2383], ["O", "2i", 0.4357, 0.0615, 0.3672], ["N", "2i", 0.0241, 0.5913, 0.8321], ["N", "2i", 0.0254, 0.2606, 0.5044], ["N", "2i", 0.0954, 0.8402, 0.8936], ["N", "2i", 0.1961, 0.5878, 0.9162], ["N", "2i", 0.2253, 0.2263, 0.2657], ["N", "2i", 0.2345, 0.7355, 0.9511], ["N", "2i", 0.2367, 0.2356, 0.5881], ["N", "2i", 0.2563, 0.0791, 0.2881], ["N", "2i", 0.3436, 0.5083, 0.6217], ["N", "2i", 0.4258, 0.6703, 0.275]], "relaxed_in": "r²SCAN+rVV10", "starting_structure": "a measured one from the Crystallography Open Database"}, "ground_state": {"method": "r²SCAN+rVV10", "program": "dft", "energy_above_hull_meV_per_atom": 324, "magnetic_order": "none"}, "notes_on_the_results": {"notes": ["The conduction band comes within 0.02 eV of its bottom at the zone-boundary point k = (0.5, 0, 0) too.", "Electrons, whose edge lies at the zone-boundary point k = (0.5, 0, −0.5): 12.3 mₑ at 3° from the normal to the ac plane, 26.4 at 3° from a and 69 at 2° from the normal to the ab plane, with a harmonic mean of 22.5. Their band comes within 0.02 eV of that edge at the zone-boundary point k = (0.5, 0, 0), where the gap counts as direct. Their density-of-states mass, with all bands and valleys, is 10.3 mₑ. At the edge's own wavevector, the next band lies 0.09 eV higher. Among the states within 0.1 eV of the edge, that vertical distance falls to about 0.03 eV.", "Holes, whose edge lies at the zone-boundary point k = (0.5, 0, 0): 5.42 mₑ at 8° from a, 17.4 at 8° from the normal to the ac plane and 160 normal to the ab plane, with a harmonic mean of 12.1. Their density-of-states mass, with all bands and valleys, is 8.14 mₑ. At the edge's own wavevector, the next band lies 0.09 eV lower. Among the states within 0.1 eV of the edge, that vertical distance falls to zero.", "HSE06 puts the valence top at zone-boundary point k = (0.5, 0, −0.5), so the holes' masses may differ from these.", "The remaining notes are on the crystal's structure and ground state.", "Its volume ends 6% smaller than in the measured structure from which it began. The calculation leaves out thermal and zero-point expansion."], "on_the_method": {"known_error": "We have no test on crystals of molecules or on bands as narrow as its electrons' and holes', whose masses depend strongly on the functional, and whose real carriers often hop as small polarons."}}, "run_times": {"this_property": ["r²SCAN+rVV10 single point with band energies, 4 runs (50 atoms, 24 k-points): from 20 s (bands at 74 k-points) to 2.0 min (bands at 320 k-points) on 16 vCPUs (Intel Xeon), summing to 4.2 min.", "BoltzTraP2, band interpolation and Boltzmann transport (50 atoms, 6 bands, 165 irreducible k-points): 3 s on 4 vCPUs (AMD EPYC).", "Together these used 67 vCPU-minutes."]}}